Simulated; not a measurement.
{"material": "amorphous Hf₀.₇Nb₀.₃O₂.₁₅ on 4H-SiC", "family": "amorphous insulators on GaN and silicon carbide", "design": {"channel": "4H-SiC", "host": "Hf", "guest": "Nb", "share": 0.3, "nitrogen": 0}, "what": "one periodic stack of amorphous Hf₀.₇Nb₀.₃O₂.₁₅ and 4H-SiC(0001), with two interfaces", "formula": "Hf19Nb8C120H24O70Si120", "method": "Quenched from the melt with the learned potential PET-MAD, and partly relaxed in r²SCAN with the channel's inner planes held. The barriers use this stack's line-up, HSE06 edges for the channel, and dielectric-dependent PBE0 edges for the vibrating glass. The channel is two mirrored halves, whose backs are capped with hydrogen and face each other across a gap.", "check_against_measurements": {"summary": "Barriers for holes were compared with 18 photoemission values from three groups, mostly of simple oxides on GaN. A change of insulator within one group's values was 0.63 eV off, against 1.03 eV for predicting no change, but among the metal oxides alone it was hardly better than predicting no change. Barriers for electrons failed the same check (1.6 eV off, no better than no change), and oxynitrides, the interface's own dipole and the other properties are unchecked.", "properties": {"barrier for holes": {"bar": "missed, with an error in a change of 0.63 eV, where 0.5 was allowed and predicting no change gives 1.03", "least_change_taken_as_resolved": "0.65 eV"}}, "failed": {"barrier for electrons": "an error in a change of 1.63 eV, against a bar of 0.50 and 1.60 for predicting no change"}}, "known_limit": "Against 12 measured cases on GaN and SiC, ten of this method's conduction edges were within about 0.8 eV, as often high as low. MgO's was about 3 eV too low, and that of an oxide of Al and Ti 1.5 eV too high. So a change in the barrier for electrons between insulators was no better than predicting none.", "caveats": ["By our own rule, a cell is partly crystallised if its cations' strongest Bragg peak is over half a perfect crystal's. Glassy ones have 0.15 to 0.4 of it, and some lie between.", "The hybrid's gaps of these glasses can miss those of real films by about 2 eV either way. Silica's is 9.9 eV against a measured 8.9 (Afanas'ev and Stesmans, 2000), and MgO's barriers on GaN are 2.3 eV for holes and 0.1 for electrons, against a measured 1.2 and 2.8 (Supardan and colleagues, 2019)."], "against_photoemission": "This very pair wasn't compared. In the check's HfO₂ on 4H-SiC, the insulator's conduction edge over the channel's valence edge is 0.23 eV above one group's measured value, and the barrier for holes is 0.57 eV above one group's measured value. This design may miss by another amount.", "quench_ps": 13.8, "partly_crystallised": false, "strongest_bragg_peak_of_the_cations": 0.344, "barriers_ev": {"electrons": 0.284, "holes": 2.154}, "r2scan_gap_at_one_k_point_ev": 1.971, "largest_force_left_ev_angstrom": 0.067, "structure_from_learned_potential": {"lattice_angstrom": [[9.228, 5.328, 0.0], [-9.228, 5.328, 0.0], [0.0, 0.0, 44.547]], "sites_fractional": [["Si", 0.006, 0.5061, 0.614], ["Si", 0.171, 0.8382, 0.6156], ["Si", 0.0052, 0.0039, 0.6157], ["Si", 0.1717, 0.338, 0.6158], ["Si", 0.3398, 0.6722, 0.616], ["Si", 0.3369, 0.169, 0.6148], ["Si", 0.5048, 0.5069, 0.6157], ["Si", 0.6718, 0.8403, 0.6155], ["Si", 0.5083, 0.0057, 0.6163], ["Si", 0.6726, 0.3384, 0.6142], ["Si", 0.8378, 0.6715, 0.6139], ["Si", 0.8396, 0.1734, 0.6151], ["C", 0.1727, 0.6723, 0.6016], ["C", 0.3398, 0.0036, 0.6016], ["C", 0.171, 0.1709, 0.6015], ["C", 0.3366, 0.5036, 0.6014], ["C", 0.5053, 0.839, 0.6014], ["C", 0.5038, 0.3378, 0.6019], ["C", 0.6711, 0.6729, 0.6012], ["C", 0.8385, 0.0054, 0.6019], ["C", 0.6721, 0.1712, 0.6009], ["C", 0.8375, 0.5045, 0.6005], ["C", 0.0041, 0.8374, 0.6009], ["C", 0.0054, 0.3376, 0.6012], ["Si", 0.168, 0.6679, 0.5589], ["Si", 0.3346, 0.0003, 0.559], ["Si", 0.1673, 0.1674, 0.5589], ["Si", 0.3336, 0.5004, 0.559], ["Si", 0.5007, 0.8344, 0.559], ["Si", 0.5003, 0.334, 0.5589], ["Si", 0.6671, 0.6679, 0.5587], ["Si", 0.834, 0.0007, 0.559], ["Si", 0.6673, 0.167, 0.5586], ["Si", 0.8338, 0.5007, 0.5583], ["Si", 0.0007, 0.8341, 0.5587], ["Si", 0.001, 0.3338, 0.5587], ["C", 0.1667, 0.5, 0.5446], ["C", 0.3333, 0.8333, 0.5446], ["C", 0.1667, 1.0, 0.5446], ["C", 0.3333, 0.3333, 0.5446], ["C", 0.5, 0.6667, 0.5446], ["C", 0.5, 0.1667, 0.5446], ["C", 0.6667, 0.5, 0.5446], ["C", 0.8333, 0.8333, 0.5446], ["C", 0.6667, 1.0, 0.5446], ["C", 0.8333, 0.3333, 0.5446], ["C", 0.0, 0.6667, 0.5446], ["C", 0.0, 0.1667, 0.5446], ["Si", 0.1667, 0.5, 0.5021], ["Si", 0.3333, 0.8333, 0.5021], ["Si", 0.1667, 1.0, 0.5021], ["Si", 0.3333, 0.3333, 0.5021], ["Si", 0.5, 0.6667, 0.5021], ["Si", 0.5, 0.1667, 0.5021], ["Si", 0.6667, 0.5, 0.5021], ["Si", 0.8333, 0.8333, 0.5021], ["Si", 0.6667, 1.0, 0.5021], ["Si", 0.8333, 0.3333, 0.5021], ["Si", 0.0, 0.6667, 0.5021], ["Si", 0.0, 0.1667, 0.5021], ["C", 0.1667, 0.6667, 0.488], ["C", 0.3333, 0.0, 0.488], ["C", 0.1667, 0.1667, 0.488], ["C", 0.3333, 0.5, 0.488], ["C", 0.5, 0.8333, 0.488], ["C", 0.5, 0.3333, 0.488], ["C", 0.6667, 0.6667, 0.488], ["C", 0.8333, 0.0, 0.488], ["C", 0.6667, 0.1667, 0.488], ["C", 0.8333, 0.5, 0.488], ["C", 0.0, 0.8333, 0.488], ["C", 0.0, 0.3333, 0.488], ["Si", 0.1667, 0.6667, 0.4456], ["Si", 0.3333, 0.0, 0.4456], ["Si", 0.1667, 0.1667, 0.4456], ["Si", 0.3333, 0.5, 0.4456], ["Si", 0.5, 0.8333, 0.4456], ["Si", 0.5, 0.3333, 0.4456], ["Si", 0.6667, 0.6667, 0.4456], ["Si", 0.8333, 0.0, 0.4456], ["Si", 0.6667, 0.1667, 0.4456], ["Si", 0.8333, 0.5, 0.4456], ["Si", 0.0, 0.8333, 0.4456], ["Si", 0.0, 0.3333, 0.4456], ["C", 1.0, 0.5, 0.4316], ["C", 0.1667, 0.8333, 0.4316], ["C", 0.0, 0.0, 0.4316], ["C", 0.1667, 0.3333, 0.4316], ["C", 0.3333, 0.6667, 0.4316], ["C", 0.3333, 0.1667, 0.4316], ["C", 0.5, 0.5, 0.4316], ["C", 0.6667, 0.8333, 0.4316], ["C", 0.5, 1.0, 0.4316], ["C", 0.6667, 0.3333, 0.4316], ["C", 0.8333, 0.6667, 0.4316], ["C", 0.8333, 0.1667, 0.4316], ["Si", 1.0, 0.5, 0.3891], ["Si", 0.1667, 0.8333, 0.3891], ["Si", 0.0, 0.0, 0.3891], ["Si", 0.1667, 0.3333, 0.3891], ["Si", 0.3333, 0.6667, 0.3891], ["Si", 0.3333, 0.1667, 0.3891], ["Si", 0.5, 0.5, 0.3891], ["Si", 0.6667, 0.8333, 0.3891], ["Si", 0.5, 1.0, 0.3891], ["Si", 0.6667, 0.3333, 0.3891], ["Si", 0.8333, 0.6667, 0.3891], ["Si", 0.8333, 0.1667, 0.3891], ["C", 0.1667, 0.6667, 0.3749], ["C", 0.3333, 0.0, 0.3749], ["C", 0.1667, 0.1667, 0.3749], ["C", 0.3333, 0.5, 0.3749], ["C", 0.5, 0.8333, 0.3749], ["C", 0.5, 0.3333, 0.3749], ["C", 0.6667, 0.6667, 0.3749], ["C", 0.8333, 0.0, 0.3749], ["C", 0.6667, 0.1667, 0.3749], ["C", 0.8333, 0.5, 0.3749], ["C", 0.0, 0.8333, 0.3749], ["C", 0.0, 0.3333, 0.3749], ["H", 0.1667, 0.6667, 0.3509], ["H", 0.3333, 0.0, 0.3509], ["H", 0.1667, 0.1667, 0.3509], ["H", 0.3333, 0.5, 0.3509], ["H", 0.5, 0.8333, 0.3509], ["H", 0.5, 0.3333, 0.3509], ["H", 0.6667, 0.6667, 0.3509], ["H", 0.8333, 0.0, 0.3509], ["H", 0.6667, 0.1667, 0.3509], ["H", 0.8333, 0.5, 0.3509], ["H", 0.0, 0.8333, 0.3509], ["H", 0.0, 0.3333, 0.3509], ["Si", 0.9977, 0.4995, 0.9994], ["Si", 0.1613, 0.8318, 0.0004], ["Si", 0.9952, 0.9956, 0.0019], ["Si", 0.1592, 0.326, 0.9982], ["Si", 0.3282, 0.6666, 0.9982], ["Si", 0.3301, 0.1668, 0.9992], ["Si", 0.5011, 0.5009, 0.0001], ["Si", 0.6611, 0.8275, 0.9985], ["Si", 0.4958, 0.9982, 0.0006], ["Si", 0.6642, 0.3304, 0.0007], ["Si", 0.8309, 0.6683, 0.9992], ["Si", 0.8284, 0.1635, 0.9991], ["C", 0.1636, 0.6654, 0.0139], ["C", 0.3291, 0.9991, 0.0137], ["C", 0.1634, 0.1643, 0.0142], ["C", 0.3291, 0.4977, 0.0116], ["C", 0.496, 0.8299, 0.0132], ["C", 0.498, 0.3326, 0.0142], ["C", 0.6652, 0.6662, 0.0144], ["C", 0.8274, 0.997, 0.0136], ["C", 0.6648, 0.1647, 0.0144], ["C", 0.8315, 0.5001, 0.013], ["C", 0.9964, 0.8307, 0.0151], ["C", 0.9957, 0.3315, 0.0131], ["Si", 0.1664, 0.6664, 0.0563], ["Si", 0.3324, 0.0, 0.0563], ["Si", 0.1665, 0.1666, 0.0564], ["Si", 0.3324, 0.4996, 0.0555], ["Si", 0.4992, 0.8323, 0.056], ["Si", 0.4996, 0.3332, 0.0564], ["Si", 0.6667, 0.6669, 0.0565], ["Si", 0.8317, 0.9994, 0.0562], ["Si", 0.6667, 0.1664, 0.0566], ["Si", 0.8333, 0.5003, 0.0561], ["Si", 0.9993, 0.8326, 0.0569], ["Si", 0.9992, 0.333, 0.056], ["C", 0.1667, 0.5, 0.0705], ["C", 0.3333, 0.8333, 0.0705], ["C", 0.1667, 1.0, 0.0705], ["C", 0.3333, 0.3333, 0.0705], ["C", 0.5, 0.6667, 0.0705], ["C", 0.5, 0.1667, 0.0705], ["C", 0.6667, 0.5, 0.0705], ["C", 0.8333, 0.8333, 0.0705], ["C", 0.6667, 1.0, 0.0705], ["C", 0.8333, 0.3333, 0.0705], ["C", 0.0, 0.6667, 0.0705], ["C", 0.0, 0.1667, 0.0705], ["Si", 0.1667, 0.5, 0.113], ["Si", 0.3333, 0.8333, 0.113], ["Si", 0.1667, 1.0, 0.113], ["Si", 0.3333, 0.3333, 0.113], ["Si", 0.5, 0.6667, 0.113], ["Si", 0.5, 0.1667, 0.113], ["Si", 0.6667, 0.5, 0.113], ["Si", 0.8333, 0.8333, 0.113], ["Si", 0.6667, 1.0, 0.113], ["Si", 0.8333, 0.3333, 0.113], ["Si", 0.0, 0.6667, 0.113], ["Si", 0.0, 0.1667, 0.113], ["C", 0.1667, 0.6667, 0.1272], ["C", 0.3333, 0.0, 0.1272], ["C", 0.1667, 0.1667, 0.1272], ["C", 0.3333, 0.5, 0.1272], ["C", 0.5, 0.8333, 0.1272], ["C", 0.5, 0.3333, 0.1272], ["C", 0.6667, 0.6667, 0.1272], ["C", 0.8333, 0.0, 0.1272], ["C", 0.6667, 0.1667, 0.1272], ["C", 0.8333, 0.5, 0.1272], ["C", 0.0, 0.8333, 0.1272], ["C", 0.0, 0.3333, 0.1272], ["Si", 0.1667, 0.6667, 0.1696], ["Si", 0.3333, 0.0, 0.1696], ["Si", 0.1667, 0.1667, 0.1696], ["Si", 0.3333, 0.5, 0.1696], ["Si", 0.5, 0.8333, 0.1696], ["Si", 0.5, 0.3333, 0.1696], ["Si", 0.6667, 0.6667, 0.1696], ["Si", 0.8333, 0.0, 0.1696], ["Si", 0.6667, 0.1667, 0.1696], ["Si", 0.8333, 0.5, 0.1696], ["Si", 0.0, 0.8333, 0.1696], ["Si", 0.0, 0.3333, 0.1696], ["C", 1.0, 0.5, 0.1836], ["C", 0.1667, 0.8333, 0.1836], ["C", 0.0, 0.0, 0.1836], ["C", 0.1667, 0.3333, 0.1836], ["C", 0.3333, 0.6667, 0.1836], ["C", 0.3333, 0.1667, 0.1836], ["C", 0.5, 0.5, 0.1836], ["C", 0.6667, 0.8333, 0.1836], ["C", 0.5, 1.0, 0.1836], ["C", 0.6667, 0.3333, 0.1836], ["C", 0.8333, 0.6667, 0.1836], ["C", 0.8333, 0.1667, 0.1836], ["Si", 1.0, 0.5, 0.2261], ["Si", 0.1667, 0.8333, 0.2261], ["Si", 0.0, 0.0, 0.2261], ["Si", 0.1667, 0.3333, 0.2261], ["Si", 0.3333, 0.6667, 0.2261], ["Si", 0.3333, 0.1667, 0.2261], ["Si", 0.5, 0.5, 0.2261], ["Si", 0.6667, 0.8333, 0.2261], ["Si", 0.5, 1.0, 0.2261], ["Si", 0.6667, 0.3333, 0.2261], ["Si", 0.8333, 0.6667, 0.2261], ["Si", 0.8333, 0.1667, 0.2261], ["C", 0.1667, 0.6667, 0.2402], ["C", 0.3333, 0.0, 0.2402], ["C", 0.1667, 0.1667, 0.2402], ["C", 0.3333, 0.5, 0.2402], ["C", 0.5, 0.8333, 0.2402], ["C", 0.5, 0.3333, 0.2402], ["C", 0.6667, 0.6667, 0.2402], ["C", 0.8333, 0.0, 0.2402], ["C", 0.6667, 0.1667, 0.2402], ["C", 0.8333, 0.5, 0.2402], ["C", 0.0, 0.8333, 0.2402], ["C", 0.0, 0.3333, 0.2402], ["H", 0.1667, 0.6667, 0.2643], ["H", 0.3333, 0.0, 0.2643], ["H", 0.1667, 0.1667, 0.2643], ["H", 0.3333, 0.5, 0.2643], ["H", 0.5, 0.8333, 0.2643], ["H", 0.5, 0.3333, 0.2643], ["H", 0.6667, 0.6667, 0.2643], ["H", 0.8333, 0.0, 0.2643], ["H", 0.6667, 0.1667, 0.2643], ["H", 0.8333, 0.5, 0.2643], ["H", 0.0, 0.8333, 0.2643], ["H", 0.0, 0.3333, 0.2643], ["Hf", 0.9493, 0.254, 0.7516], ["O", 0.007, 0.5088, 0.9616], ["O", 0.5626, 0.093, 0.758], ["O", 0.3437, 0.5114, 0.7041], ["O", 0.8197, 0.3417, 0.7597], ["O", 0.6756, 0.3018, 0.8091], ["O", 0.1884, 0.1717, 0.7042], ["O", 0.2871, 0.4758, 0.8528], ["O", 0.1332, 0.298, 0.9622], ["O", 0.3094, 0.6706, 0.961], ["Hf", 0.5076, 0.3224, 0.9378], ["Nb", 0.6376, 0.67, 0.9288], ["Hf", 0.2392, 0.6438, 0.782], ["O", 0.1674, 0.3344, 0.7435], ["O", 0.5039, 0.944, 0.9046], ["O", 0.6746, 0.6772, 0.7045], ["O", 0.563, 0.7373, 0.8987], ["O", 0.6511, 0.8066, 0.9618], ["O", 0.9136, 0.6214, 0.8003], ["Hf", 0.152, 0.9858, 0.6805], ["O", 0.6783, 0.336, 0.6514], ["Nb", 0.8325, 0.6703, 0.6931], ["O", 0.1463, 0.5449, 0.9014], ["O", 0.1601, 0.7618, 0.761], ["O", 0.556, 0.8516, 0.7083], ["Hf", 0.5009, 0.6675, 0.68], ["Hf", 0.5607, 0.086, 0.8093], ["O", 0.3815, 0.5726, 0.7919], ["Hf", 0.5009, 0.1847, 0.6805], ["O", 0.8337, 0.6844, 0.9624], ["Hf", 0.6329, 0.9245, 0.7536], ["Nb", 0.1812, 0.3388, 0.6964], ["O", 0.0673, 0.2731, 0.9008], ["O", 0.1709, 0.3374, 0.6533], ["O", 0.1434, 0.8211, 0.9636], ["O", 0.9999, 0.1302, 0.7778], ["O", 0.1689, 0.8511, 0.6519], ["O", 0.0613, 0.0154, 0.9138], ["O", 0.0155, 0.0066, 0.6522], ["Hf", 0.0792, 0.3771, 0.8655], ["O", 0.9988, 0.501, 0.6504], ["O", 0.8234, 0.155, 0.9615], ["Hf", 0.6218, 0.3287, 0.748], ["O", 0.0788, 0.7474, 0.912], ["Hf", 0.6993, 0.0199, 0.6837], ["Nb", 0.3984, 0.4688, 0.8221], ["O", 0.9979, 0.3357, 0.7056], ["O", 0.9447, 0.8675, 0.8113], ["O", 0.8401, 0.1803, 0.6526], ["O", 0.3022, 0.2824, 0.8067], ["O", 0.6706, 0.5158, 0.7661], ["O", 0.7304, 0.0605, 0.7929], ["O", 0.4975, 0.0028, 0.9645], ["O", 0.7363, 0.8904, 0.8467], ["Nb", 0.6373, 0.9258, 0.8796], ["O", 0.407, 0.2083, 0.7571], ["O", 0.5205, 0.5063, 0.9633], ["O", 0.9947, 0.1962, 0.8403], ["O", 0.7064, 0.8114, 0.7749], ["O", 0.5623, 0.4894, 0.9099], ["O", 0.339, 0.0184, 0.7059], ["O", 0.4195, 0.822, 0.7633], ["Nb", 0.9979, 0.8429, 0.9334], ["O", 0.5689, 0.2214, 0.9106], ["O", 0.8373, 0.6698, 0.6511], ["O", 0.9373, 0.4217, 0.8421], ["O", 0.9876, 0.9857, 0.9653], ["Hf", 0.1165, 0.8383, 0.7995], ["O", 0.3586, 0.6785, 0.6521], ["O", 0.6807, 0.1886, 0.6991], ["Hf", 0.7452, 0.6728, 0.796], ["O", 0.1898, 0.7088, 0.8172], ["O", 0.5519, 0.3423, 0.7079], ["Hf", 0.8798, 0.0232, 0.8166], ["Hf", 0.99, 0.1454, 0.9343], ["O", 0.3437, 0.9913, 0.8013], ["O", 0.1532, 0.9884, 0.765], ["O", 0.8072, 0.0663, 0.7262], ["Hf", 0.8593, 0.37, 0.6795], ["O", 0.6605, 0.32, 0.9639], ["O", 0.3366, 0.1595, 0.6522], ["O", 0.338, 0.1829, 0.9627], ["O", 0.9934, 0.8363, 0.7062], ["Hf", 0.6322, 0.1036, 0.932], ["Nb", 0.1503, 0.6407, 0.9347], ["Hf", 0.2163, 0.1981, 0.7667], ["O", 0.8204, 0.7638, 0.9109], ["Hf", 0.3412, 0.9785, 0.7516], ["O", 0.5762, 0.0135, 0.8479], ["Nb", 0.8811, 0.4323, 0.8038], ["O", 0.671, 0.8516, 0.6531], ["O", 0.8461, 0.5116, 0.7071], ["O", 0.5134, 0.5252, 0.6519], ["O", 0.5309, 0.023, 0.6536], ["O", 0.5994, 0.5604, 0.8275], ["O", 0.782, 0.0613, 0.9062], ["O", 0.0528, 0.4378, 0.7846]]}, "structure_after_r2scan": {"lattice_angstrom": [[9.228, 5.328, 0.0], [-9.228, 5.328, 0.0], [0.0, 0.0, 44.547]], "sites_fractional": [["Si", 0.0035, 0.5031, 0.6143], ["Si", 0.1686, 0.835, 0.6155], ["Si", 0.0029, 0.0012, 0.6158], ["Si", 0.1695, 0.335, 0.6159], ["Si", 0.3372, 0.669, 0.6158], ["Si", 0.3339, 0.1661, 0.6148], ["Si", 0.5027, 0.5036, 0.6156], ["Si", 0.6693, 0.8368, 0.6154], ["Si", 0.5055, 0.0023, 0.616], ["Si", 0.6699, 0.3351, 0.6143], ["Si", 0.8354, 0.6685, 0.6141], ["Si", 0.8368, 0.1699, 0.6151], ["C", 0.1702, 0.6693, 0.6017], ["C", 0.3373, 0.0011, 0.6016], ["C", 0.1686, 0.1683, 0.6016], ["C", 0.3346, 0.5008, 0.6015], ["C", 0.503, 0.8359, 0.6013], ["C", 0.5016, 0.3349, 0.6019], ["C", 0.6692, 0.67, 0.6013], ["C", 0.8364, 0.0025, 0.602], ["C", 0.6699, 0.1685, 0.6009], ["C", 0.8354, 0.5019, 0.6007], ["C", 0.0019, 0.8348, 0.601], ["C", 0.0033, 0.3351, 0.6014], ["Si", 0.1675, 0.6672, 0.559], ["Si", 0.3343, 0.9999, 0.559], ["Si", 0.1669, 0.167, 0.5589], ["Si", 0.3332, 0.4998, 0.559], ["Si", 0.5004, 0.8339, 0.5589], ["Si", 0.4999, 0.3335, 0.5589], ["Si", 0.6669, 0.6675, 0.5588], ["Si", 0.8337, 0.0002, 0.559], ["Si", 0.667, 0.1666, 0.5586], ["Si", 0.8335, 0.5002, 0.5584], ["Si", 0.0002, 0.8336, 0.5587], ["Si", 0.0007, 0.3334, 0.5588], ["C", 0.1667, 0.5, 0.5446], ["C", 0.3333, 0.8333, 0.5446], ["C", 0.1667, 1.0, 0.5446], ["C", 0.3333, 0.3333, 0.5446], ["C", 0.5, 0.6667, 0.5446], ["C", 0.5, 0.1667, 0.5446], ["C", 0.6667, 0.5, 0.5446], ["C", 0.8333, 0.8333, 0.5446], ["C", 0.6667, 1.0, 0.5446], ["C", 0.8333, 0.3333, 0.5446], ["C", 0.0, 0.6667, 0.5446], ["C", 0.0, 0.1667, 0.5446], ["Si", 0.1667, 0.5, 0.5021], ["Si", 0.3333, 0.8333, 0.5021], ["Si", 0.1667, 1.0, 0.5021], ["Si", 0.3333, 0.3333, 0.5021], ["Si", 0.5, 0.6667, 0.5021], ["Si", 0.5, 0.1667, 0.5021], ["Si", 0.6667, 0.5, 0.5021], ["Si", 0.8333, 0.8333, 0.5021], ["Si", 0.6667, 1.0, 0.5021], ["Si", 0.8333, 0.3333, 0.5021], ["Si", 0.0, 0.6667, 0.5021], ["Si", 0.0, 0.1667, 0.5021], ["C", 0.1667, 0.6667, 0.488], ["C", 0.3333, 0.0, 0.488], ["C", 0.1667, 0.1667, 0.488], ["C", 0.3333, 0.5, 0.488], ["C", 0.5, 0.8333, 0.488], ["C", 0.5, 0.3333, 0.488], ["C", 0.6667, 0.6667, 0.488], ["C", 0.8333, 0.0, 0.488], ["C", 0.6667, 0.1667, 0.488], ["C", 0.8333, 0.5, 0.488], ["C", 0.0, 0.8333, 0.488], ["C", 0.0, 0.3333, 0.488], ["Si", 0.1667, 0.6667, 0.4456], ["Si", 0.3333, 0.0, 0.4456], ["Si", 0.1667, 0.1667, 0.4456], ["Si", 0.3333, 0.5, 0.4456], ["Si", 0.5, 0.8333, 0.4456], ["Si", 0.5, 0.3333, 0.4456], ["Si", 0.6667, 0.6667, 0.4456], ["Si", 0.8333, 0.0, 0.4456], ["Si", 0.6667, 0.1667, 0.4456], ["Si", 0.8333, 0.5, 0.4456], ["Si", 0.0, 0.8333, 0.4456], ["Si", 0.0, 0.3333, 0.4456], ["C", 1.0, 0.5, 0.4316], ["C", 0.1667, 0.8333, 0.4316], ["C", 0.0, 0.0, 0.4316], ["C", 0.1667, 0.3333, 0.4316], ["C", 0.3333, 0.6667, 0.4316], ["C", 0.3333, 0.1667, 0.4316], ["C", 0.5, 0.5, 0.4316], ["C", 0.6667, 0.8333, 0.4316], ["C", 0.5, 1.0, 0.4316], ["C", 0.6667, 0.3333, 0.4316], ["C", 0.8333, 0.6667, 0.4316], ["C", 0.8333, 0.1667, 0.4316], ["Si", 1.0, 0.5, 0.3891], ["Si", 0.1667, 0.8333, 0.3891], ["Si", 0.0, 0.0, 0.3891], ["Si", 0.1667, 0.3333, 0.3891], ["Si", 0.3333, 0.6667, 0.3891], ["Si", 0.3333, 0.1667, 0.3891], ["Si", 0.5, 0.5, 0.3891], ["Si", 0.6667, 0.8333, 0.3891], ["Si", 0.5, 1.0, 0.3891], ["Si", 0.6667, 0.3333, 0.3891], ["Si", 0.8333, 0.6667, 0.3891], ["Si", 0.8333, 0.1667, 0.3891], ["C", 0.1667, 0.6667, 0.3749], ["C", 0.3333, 0.0, 0.3749], ["C", 0.1667, 0.1667, 0.3749], ["C", 0.3333, 0.5, 0.3749], ["C", 0.5, 0.8333, 0.3749], ["C", 0.5, 0.3333, 0.3749], ["C", 0.6667, 0.6667, 0.3749], ["C", 0.8333, 0.0, 0.3749], ["C", 0.6667, 0.1667, 0.3749], ["C", 0.8333, 0.5, 0.3749], ["C", 0.0, 0.8333, 0.3749], ["C", 0.0, 0.3333, 0.3749], ["H", 0.1667, 0.6667, 0.3509], ["H", 0.3333, 0.0, 0.3509], ["H", 0.1667, 0.1667, 0.3509], ["H", 0.3333, 0.5, 0.3509], ["H", 0.5, 0.8333, 0.3509], ["H", 0.5, 0.3333, 0.3509], ["H", 0.6667, 0.6667, 0.3509], ["H", 0.8333, 0.0, 0.3509], ["H", 0.6667, 0.1667, 0.3509], ["H", 0.8333, 0.5, 0.3509], ["H", 0.0, 0.8333, 0.3509], ["H", 0.0, 0.3333, 0.3509], ["Si", 0.9982, 0.4994, 0.9993], ["Si", 0.1621, 0.8315, 0.0007], ["Si", 0.9954, 0.9948, 0.0022], ["Si", 0.1592, 0.3252, 0.9984], ["Si", 0.3284, 0.666, 0.9984], ["Si", 0.3315, 0.1667, 0.9995], ["Si", 0.501, 0.4995, 0.0], ["Si", 0.6611, 0.8268, 0.999], ["Si", 0.4954, 0.997, 0.0009], ["Si", 0.6652, 0.3303, 0.0011], ["Si", 0.8311, 0.6677, 0.9991], ["Si", 0.8279, 0.162, 0.9993], ["C", 0.1639, 0.6648, 0.014], ["C", 0.3295, 0.9987, 0.0139], ["C", 0.1639, 0.1639, 0.0142], ["C", 0.3292, 0.4969, 0.0115], ["C", 0.4961, 0.8294, 0.0134], ["C", 0.4987, 0.3323, 0.0144], ["C", 0.6652, 0.6651, 0.0144], ["C", 0.8279, 0.9964, 0.0138], ["C", 0.6645, 0.1637, 0.0144], ["C", 0.8324, 0.5002, 0.013], ["C", 0.9966, 0.83, 0.0151], ["C", 0.9957, 0.331, 0.0129], ["Si", 0.1663, 0.6662, 0.0563], ["Si", 0.3324, 0.9999, 0.0563], ["Si", 0.1666, 0.1664, 0.0564], ["Si", 0.3324, 0.4994, 0.0555], ["Si", 0.4992, 0.832, 0.0561], ["Si", 0.4997, 0.3331, 0.0565], ["Si", 0.6667, 0.6665, 0.0564], ["Si", 0.8317, 0.9992, 0.0563], ["Si", 0.6667, 0.1661, 0.0566], ["Si", 0.8334, 0.5005, 0.0561], ["Si", 0.9992, 0.8324, 0.0569], ["Si", 0.9991, 0.3329, 0.0559], ["C", 0.1667, 0.5, 0.0705], ["C", 0.3333, 0.8333, 0.0705], ["C", 0.1667, 1.0, 0.0705], ["C", 0.3333, 0.3333, 0.0705], ["C", 0.5, 0.6667, 0.0705], ["C", 0.5, 0.1667, 0.0705], ["C", 0.6667, 0.5, 0.0705], ["C", 0.8333, 0.8333, 0.0705], ["C", 0.6667, 1.0, 0.0705], ["C", 0.8333, 0.3333, 0.0705], ["C", 0.0, 0.6667, 0.0705], ["C", 0.0, 0.1667, 0.0705], ["Si", 0.1667, 0.5, 0.113], ["Si", 0.3333, 0.8333, 0.113], ["Si", 0.1667, 1.0, 0.113], ["Si", 0.3333, 0.3333, 0.113], ["Si", 0.5, 0.6667, 0.113], ["Si", 0.5, 0.1667, 0.113], ["Si", 0.6667, 0.5, 0.113], ["Si", 0.8333, 0.8333, 0.113], ["Si", 0.6667, 1.0, 0.113], ["Si", 0.8333, 0.3333, 0.113], ["Si", 0.0, 0.6667, 0.113], ["Si", 0.0, 0.1667, 0.113], ["C", 0.1667, 0.6667, 0.1272], ["C", 0.3333, 0.0, 0.1272], ["C", 0.1667, 0.1667, 0.1272], ["C", 0.3333, 0.5, 0.1272], ["C", 0.5, 0.8333, 0.1272], ["C", 0.5, 0.3333, 0.1272], ["C", 0.6667, 0.6667, 0.1272], ["C", 0.8333, 0.0, 0.1272], ["C", 0.6667, 0.1667, 0.1272], ["C", 0.8333, 0.5, 0.1272], ["C", 0.0, 0.8333, 0.1272], ["C", 0.0, 0.3333, 0.1272], ["Si", 0.1667, 0.6667, 0.1696], ["Si", 0.3333, 0.0, 0.1696], ["Si", 0.1667, 0.1667, 0.1696], ["Si", 0.3333, 0.5, 0.1696], ["Si", 0.5, 0.8333, 0.1696], ["Si", 0.5, 0.3333, 0.1696], ["Si", 0.6667, 0.6667, 0.1696], ["Si", 0.8333, 0.0, 0.1696], ["Si", 0.6667, 0.1667, 0.1696], ["Si", 0.8333, 0.5, 0.1696], ["Si", 0.0, 0.8333, 0.1696], ["Si", 0.0, 0.3333, 0.1696], ["C", 1.0, 0.5, 0.1836], ["C", 0.1667, 0.8333, 0.1836], ["C", 0.0, 0.0, 0.1836], ["C", 0.1667, 0.3333, 0.1836], ["C", 0.3333, 0.6667, 0.1836], ["C", 0.3333, 0.1667, 0.1836], ["C", 0.5, 0.5, 0.1836], ["C", 0.6667, 0.8333, 0.1836], ["C", 0.5, 1.0, 0.1836], ["C", 0.6667, 0.3333, 0.1836], ["C", 0.8333, 0.6667, 0.1836], ["C", 0.8333, 0.1667, 0.1836], ["Si", 1.0, 0.5, 0.2261], ["Si", 0.1667, 0.8333, 0.2261], ["Si", 0.0, 0.0, 0.2261], ["Si", 0.1667, 0.3333, 0.2261], ["Si", 0.3333, 0.6667, 0.2261], ["Si", 0.3333, 0.1667, 0.2261], ["Si", 0.5, 0.5, 0.2261], ["Si", 0.6667, 0.8333, 0.2261], ["Si", 0.5, 1.0, 0.2261], ["Si", 0.6667, 0.3333, 0.2261], ["Si", 0.8333, 0.6667, 0.2261], ["Si", 0.8333, 0.1667, 0.2261], ["C", 0.1667, 0.6667, 0.2402], ["C", 0.3333, 0.0, 0.2402], ["C", 0.1667, 0.1667, 0.2402], ["C", 0.3333, 0.5, 0.2402], ["C", 0.5, 0.8333, 0.2402], ["C", 0.5, 0.3333, 0.2402], ["C", 0.6667, 0.6667, 0.2402], ["C", 0.8333, 0.0, 0.2402], ["C", 0.6667, 0.1667, 0.2402], ["C", 0.8333, 0.5, 0.2402], ["C", 0.0, 0.8333, 0.2402], ["C", 0.0, 0.3333, 0.2402], ["H", 0.1667, 0.6667, 0.2643], ["H", 0.3333, 0.0, 0.2643], ["H", 0.1667, 0.1667, 0.2643], ["H", 0.3333, 0.5, 0.2643], ["H", 0.5, 0.8333, 0.2643], ["H", 0.5, 0.3333, 0.2643], ["H", 0.6667, 0.6667, 0.2643], ["H", 0.8333, 0.0, 0.2643], ["H", 0.6667, 0.1667, 0.2643], ["H", 0.8333, 0.5, 0.2643], ["H", 0.0, 0.8333, 0.2643], ["H", 0.0, 0.3333, 0.2643], ["Hf", 0.9426, 0.2401, 0.7509], ["O", 0.0078, 0.5093, 0.9615], ["O", 0.5552, 0.0732, 0.7577], ["O", 0.3371, 0.5037, 0.7042], ["O", 0.811, 0.3231, 0.7599], ["O", 0.6683, 0.2778, 0.8103], ["O", 0.1825, 0.1623, 0.7063], ["O", 0.2834, 0.4468, 0.8533], ["O", 0.1321, 0.2961, 0.9622], ["O", 0.3104, 0.6692, 0.9612], ["Hf", 0.5152, 0.3173, 0.938], ["Nb", 0.6547, 0.6687, 0.9311], ["Hf", 0.2285, 0.6221, 0.7805], ["O", 0.1618, 0.3287, 0.7435], ["O", 0.4973, 0.9228, 0.9045], ["O", 0.6689, 0.6697, 0.7046], ["O", 0.5663, 0.7203, 0.9], ["O", 0.6524, 0.8061, 0.9622], ["O", 0.9046, 0.6033, 0.7997], ["Hf", 0.1463, 0.9768, 0.6803], ["O", 0.6736, 0.3297, 0.6515], ["Nb", 0.8255, 0.6605, 0.6931], ["O", 0.1468, 0.5381, 0.9019], ["O", 0.151, 0.7428, 0.7601], ["O", 0.5465, 0.8418, 0.7073], ["Hf", 0.4937, 0.6591, 0.6795], ["Hf", 0.5515, 0.0615, 0.8095], ["O", 0.3734, 0.559, 0.7929], ["Hf", 0.4939, 0.1761, 0.6799], ["O", 0.8346, 0.6842, 0.962], ["Hf", 0.6248, 0.9054, 0.7529], ["Nb", 0.1759, 0.3304, 0.6965], ["O", 0.0423, 0.2621, 0.9005], ["O", 0.1678, 0.3309, 0.6536], ["O", 0.1457, 0.8211, 0.9639], ["O", 0.9923, 0.1129, 0.7761], ["O", 0.1658, 0.8453, 0.6519], ["O", 0.0875, 0.0304, 0.9154], ["O", 0.0126, 0.0027, 0.6524], ["Hf", 0.0749, 0.3658, 0.8647], ["O", 0.9945, 0.4962, 0.6508], ["O", 0.8209, 0.1487, 0.9615], ["Hf", 0.6139, 0.3078, 0.7468], ["O", 0.0873, 0.7498, 0.9116], ["Hf", 0.691, 0.011, 0.6834], ["Nb", 0.3895, 0.4457, 0.821], ["O", 0.9917, 0.3243, 0.7051], ["O", 0.9372, 0.8508, 0.8099], ["O", 0.8341, 0.1735, 0.6527], ["O", 0.2906, 0.2635, 0.8035], ["O", 0.6612, 0.4914, 0.7663], ["O", 0.7192, 0.0341, 0.7929], ["O", 0.4948, 0.9978, 0.9648], ["O", 0.7351, 0.8772, 0.8465], ["Nb", 0.6318, 0.9027, 0.88], ["O", 0.4004, 0.1888, 0.7564], ["O", 0.5212, 0.5029, 0.9632], ["O", 0.9908, 0.1845, 0.8392], ["O", 0.6942, 0.7865, 0.7729], ["O", 0.6025, 0.4945, 0.9118], ["O", 0.3328, 0.008, 0.7052], ["O", 0.4109, 0.8025, 0.7624], ["Nb", 0.0136, 0.8525, 0.9331], ["O", 0.5653, 0.2054, 0.9112], ["O", 0.8333, 0.6642, 0.6513], ["O", 0.932, 0.4105, 0.8422], ["O", 0.986, 0.9828, 0.9655], ["Hf", 0.1093, 0.8203, 0.7986], ["O", 0.3535, 0.6731, 0.6521], ["O", 0.6737, 0.1815, 0.6995], ["Hf", 0.7362, 0.6532, 0.7952], ["O", 0.1834, 0.6889, 0.8158], ["O", 0.5405, 0.3308, 0.7076], ["Hf", 0.8766, 0.0083, 0.8161], ["Hf", 0.9894, 0.1421, 0.9355], ["O", 0.3352, 0.9704, 0.8002], ["O", 0.1458, 0.9696, 0.7641], ["O", 0.7983, 0.0525, 0.7256], ["Hf", 0.8535, 0.3614, 0.679], ["O", 0.6648, 0.3216, 0.9643], ["O", 0.3308, 0.1553, 0.6522], ["O", 0.3425, 0.1831, 0.963], ["O", 0.9878, 0.8266, 0.7058], ["Hf", 0.626, 0.0835, 0.9315], ["Nb", 0.1532, 0.6382, 0.9347], ["Hf", 0.2073, 0.1794, 0.7631], ["O", 0.8362, 0.7863, 0.912], ["Hf", 0.3342, 0.9597, 0.7509], ["O", 0.5622, 0.9841, 0.8475], ["Nb", 0.8704, 0.4133, 0.8041], ["O", 0.6665, 0.8449, 0.6531], ["O", 0.8369, 0.4999, 0.707], ["O", 0.5095, 0.5187, 0.6519], ["O", 0.5257, 0.0167, 0.6534], ["O", 0.5909, 0.5399, 0.8264], ["O", 0.7744, 0.041, 0.9061], ["O", 0.0417, 0.4178, 0.7849]]}, "definitions": "The barrier for holes is the channel's valence edge less the insulator's, and that for electrons is the insulator's conduction edge less the channel's. By our own rule, the glass's valence edge passes over one filled level for every 20 anions, which in oxides usually puts it 0.2 to 0.7 eV under the highest, and with nitrogen can put it further. Its conduction edge passes over up to as many empty levels that are spread over fewer than ten atoms.", "run_times": ["r²SCAN and HSE06 on the channel's crystal (8 atoms): 8 s on 16 vCPUs (Intel Xeon).", "melt, quench and vibrations of the glass with PET-MAD, 6 runs (104 atoms): 2,087 to 2,902 s each on 4 vCPUs (AMD EPYC).", "r²SCAN relaxation of the glass in the DFT code, 6 runs (104 atoms): 132 to 905 s each on 16 vCPUs (AMD EPYC, Intel Xeon).", "levels of the glass in the DFT code, once with HSE06 and twice with dielectric-dependent PBE0, 6 runs (104 atoms): 396 to 592 s each on 16 vCPUs (AMD EPYC, Intel Xeon).", "melt and quench of the insulator on the channel with PET-MAD, 10 runs (265 atoms): 1,234 to 2,702 s each on 16 vCPUs (AMD EPYC, Intel Xeon).", "r²SCAN relaxation of the stack in the DFT code, 10 runs (361 atoms): 233 to 558 s each on 16 vCPUs (AMD EPYC, Intel Xeon)."]}